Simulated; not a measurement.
{"material": "amorphous SiO₂/largely crystalline HfO₂ with an oxide layer of 50% Dy and 50% Sr", "family": "dipole layers between amorphous silica and largely crystalline hafnia", "design": {"dopant": "Dy", "codopant": "Sr", "share": 50}, "added_cations_1e14_per_cm2": {"Dy": 3.63, "Sr": 3.63}, "method": "Learned potentials made this structure. NEP89 quenched the two films, and PET-MAD relaxed them, and then, with every mass set to 25 u, melted the middle of the stack at 5000 K, held it at 3200 K for 4.5 ps, cooled it to 1400 K in 9 ps and then to 100 K, and relaxed it. r²SCAN in our DFT code at 500 eV (PAW, Γ point, dipole correction) then relaxed it for up to 12 steps, towards 0.12 eV/Å. Atoms tagged 0 stayed where the potentials put them, and those tagged 2 moved as one body. The undoped stacks' and crystalline oxides' values were calculated beforehand in our DFT code, with the same PAW files. A threshold shift is the vacuum step of a blank, which is the same stack with a layer of HfO₂, less this stack's. The learned potential is poor for open 4f shells, so it melted Y in place of Dy, and only the DFT relaxation tells the two apart. There Dy is trivalent, with its 4f electrons held in the core, so their levels are left out of the gap.", "check_against_measurements": "This method missed its check: for six elements, differences between mean shifts were 0.32 V off, where 0.25 was allowed and predicting no change gives 0.44. That supports a large change's direction, and not its size. The other quantities are unchecked. Measured with Dy alone, in other stacks: about −0.25 V from a 1 nm cap, of which an unknown share reached the interface (Van Elshocht et al., Journal of Vacuum Science and Technology B 27, 209, 2009). Measured with Sr alone, in other stacks: the most negative of five caps of unknown dose (Kirsch et al., Applied Physics Letters, 2008), whose shifts were 0.25 to 0.6 V in size (Sivasubramani et al., VLSI Symposium 2007).", "limits": "There is no silicon channel, gate metal or fixed charge, and the layer was put at the interface by hand. The potentials have no explicit long-range electrostatics. PET-MAD's energies favour large dipoles more than r²SCAN's do, so it probably exaggerates differences between layers. The slab's free faces can set its gap. The melt's height is fixed by an assumed volume for each oxide, which the added thickness mostly repeats.", "note": "This is one small glass. Its step scatters from glass to glass by 0.6 to 1.2 V, depending on the layer, so only the mean of many is a prediction. A state's shares are as our DFT code divides it among the atoms, and another division would give other shares.", "caution": "Some of these results are doubtful; see the notes after them.", "zero_of_the_shifts": "The blank only adds HfO₂ to HfO₂, which should shift nothing, yet its vacuum step lies 0.26 ± 0.05 V from that of the stack with no layer, for an unknown cause. So the zero of these shifts is unsure by about that much, and those from the blank were mostly more negative than the measured ones.", "threshold_shift_of_all_cells_V": {"mean": -0.905, "standard_error": 0.085, "cells": 127, "mean_from_the_stack_with_no_layer": -0.65}, "r2SCAN": {"vacuum_step_hafnia_less_silica_eV": 0.986, "slab_gap_eV": 2.924, "highest_filled_state_shares": {"Si": 0.0, "O": 0.95, "Hf": 0.04, "Dy": 0.01, "Sr": 0.0}, "lowest_empty_state_shares": {"Si": 0.18, "O": 0.67, "Hf": 0.0, "Dy": 0.13, "Sr": 0.02}, "threshold_shift_V": -3.007, "largest_force_left_eV_per_angstrom": 0.085, "dopants": {"Dy": {"effective_coordination_number": 4.3, "oxygen_bond_angstrom": 2.202, "share_of_its_oxygens_on_Si": 0.65, "share_of_its_oxygens_on_Hf": 0.41}, "Sr": {"effective_coordination_number": 5.4, "oxygen_bond_angstrom": 2.512, "share_of_its_oxygens_on_Si": 0.43, "share_of_its_oxygens_on_Hf": 0.62}}, "Si_O_Si_bridges": 40, "oxygens_on_one_Si": 16, "O_O_bonds": 0}, "structure_from_the_learned_potentials": {"cell_angstrom": [10.5, 10.5, 29.0], "elements": "Si O O Si O O Si O O O O O O O O O O O Si Si O Si O O O O Si Si O O Si O O Si Si O Si O Si Si O O O O Si Si O O O O O O O Si Si O O O Si Si Si O O Si O O O Si O O O Si O Hf Hf O Hf O O O Hf O O Hf O O O O O O Hf Hf Hf O O O O Hf O Hf Hf O O Hf Hf O O Hf O Hf Hf O Hf O Hf O Hf O O O O O Hf O O Hf O O O Hf O O O O O O O O O O O Hf O Hf Dy O O O O Sr Sr Dy O Sr O O Sr O O Dy O Dy", "tags": "110110010111001001101111011001000100010100000111100100100011011010001010111222122112212221121211222211121221122221121111221122121121211221221112111111111111111111", "positions_angstrom": [[2.714, 2.259, 11.887], [3.534, 6.516, 9.8], [6.627, 9.704, 5.33], [9.678, 0.05, 10.712], [9.113, 6.151, 11.407], [6.718, 4.893, 7.524], [4.509, 2.993, 8.237], [5.893, 2.909, 9.12], [7.6, 8.615, 7.621], [9.64, 0.097, 12.279], [6.456, 6.243, 12.108], [4.132, 9.729, 14.432], [5.556, 5.339, 5.186], [1.045, 4.351, 5.847], [4.185, 10.004, 9.883], [8.348, 3.036, 8.187], [1.243, 9.675, 5.461], [7.292, 4.823, 10.096], [1.813, 4.604, 13.42], [0.204, 8.68, 6.237], [4.513, 4.108, 16.231], [2.767, 0.011, 14.118], [7.94, 2.116, 17.885], [9.207, 7.509, 9.151], [4.457, 6.346, 7.306], [5.859, 9.117, 12.287], [5.601, 7.608, 12.806], [7.862, 9.688, 6.406], [9.864, 2.401, 6.15], [1.086, 4.731, 14.808], [4.021, 10.445, 8.346], [7.293, 3.114, 5.738], [2.915, 6.08, 5.213], [0.535, 2.727, 9.732], [3.371, 5.82, 8.369], [4.822, 3.277, 6.657], [7.117, 3.914, 8.767], [0.359, 9.414, 10.296], [1.555, 5.878, 6.103], [7.57, 6.225, 10.898], [3.652, 4.265, 8.786], [3.831, 10.454, 5.226], [1.917, 5.953, 7.684], [3.85, 1.557, 8.436], [6.113, 4.17, 6.185], [8.403, 7.807, 18.322], [6.988, 7.515, 10.067], [10.23, 7.786, 14.901], [4.153, 2.907, 11.519], [1.891, 1.73, 6.079], [5.171, 9.845, 7.365], [0.03, 4.193, 10.301], [8.015, 0.734, 6.895], [0.844, 2.901, 6.583], [0.129, 5.672, 10.974], [9.223, 9.119, 5.728], [2.683, 10.059, 7.511], [0.941, 3.118, 8.197], [0.153, 8.158, 9.27], [7.928, 8.502, 9.186], [2.395, 0.167, 6.024], [5.798, 7.498, 14.397], [3.158, 0.787, 12.516], [8.362, 2.306, 6.716], [0.857, 6.904, 10.088], [4.749, 7.971, 5.307], [0.517, 7.113, 5.845], [4.431, 6.442, 5.692], [8.308, 9.906, 9.947], [0.293, 8.938, 7.844], [9.972, 1.493, 9.946], [5.069, 9.499, 5.766], [2.006, 7.69, 19.192], [6.563, 2.048, 19.584], [9.901, 9.544, 14.218], [3.752, 9.12, 21.994], [4.869, 7.372, 22.283], [6.234, 0.369, 23.755], [5.075, 7.329, 20.208], [3.75, 5.625, 21.995], [4.867, 0.371, 22.28], [0.055, 3.864, 20.095], [3.386, 4.951, 13.393], [7.533, 9.114, 23.384], [3.752, 2.123, 21.993], [10.287, 7.259, 20.216], [9.002, 5.618, 21.995], [6.278, 2.115, 21.797], [8.677, 0.365, 23.806], [9.004, 3.998, 16.201], [6.24, 9.87, 14.518], [2.284, 9.119, 23.388], [1.071, 5.744, 19.641], [3.428, 3.873, 23.807], [5.367, 2.276, 18.035], [5.211, 3.906, 20.114], [8.677, 3.863, 23.805], [4.867, 3.874, 22.281], [8.682, 7.367, 23.812], [7.529, 2.114, 23.381], [1.127, 1.87, 19.584], [6.165, 1.1, 13.504], [5.152, 0.451, 20.174], [2.281, 2.121, 23.383], [3.792, 7.212, 18.436], [0.985, 3.871, 23.757], [9.004, 9.114, 21.994], [0.653, 9.142, 19.667], [4.671, 9.0, 18.239], [10.121, 7.366, 22.286], [10.117, 3.866, 22.282], [1.032, 9.11, 21.804], [7.532, 5.615, 23.384], [10.482, 2.145, 18.002], [6.116, 9.206, 19.601], [3.433, 7.373, 23.814], [8.33, 0.148, 17.407], [0.38, 5.154, 17.878], [9.645, 8.927, 18.252], [10.256, 0.403, 20.248], [6.28, 9.113, 21.8], [6.24, 7.367, 23.757], [4.157, 3.929, 18.239], [7.283, 8.814, 17.666], [6.235, 3.869, 23.755], [2.281, 5.622, 23.387], [1.921, 0.055, 19.011], [1.028, 2.115, 21.799], [7.721, 4.05, 19.506], [9.284, 3.757, 18.193], [6.28, 5.616, 21.799], [3.153, 6.985, 16.596], [1.03, 5.615, 21.801], [2.67, 2.64, 18.552], [7.989, 9.205, 14.038], [3.428, 0.372, 23.805], [9.001, 2.114, 21.991], [9.656, 0.27, 15.792], [0.99, 7.366, 23.762], [0.986, 0.371, 23.756], [5.395, 5.778, 18.111], [6.529, 5.67, 19.74], [7.521, 0.208, 19.378], [10.118, 0.365, 22.282], [5.344, 0.678, 11.658], [1.735, 3.027, 12.934], [2.967, 5.344, 19.16], [2.454, 1.052, 15.271], [1.132, 5.548, 12.232], [3.691, 0.532, 17.471], [2.626, 8.68, 11.384], [10.12, 5.984, 15.991], [1.518, 9.636, 13.579], [6.627, 2.788, 15.887], [1.848, 2.188, 10.515], [7.603, 7.494, 19.735], [0.536, 2.386, 15.663], [8.595, 6.4, 17.61], [6.726, 0.36, 16.181], [4.328, 5.217, 11.37], [4.124, 7.146, 12.372], [4.274, 5.993, 15.241]]}, "structure_after_r2SCAN": {"cell_angstrom": [10.5, 10.5, 29.0], "elements": "Si O O Si O O Si O O O O O O O O O O O Si Si O Si O O O O Si Si O O Si O O Si Si O Si O Si Si O O O O Si Si O O O O O O O Si Si O O O Si Si Si O O Si O O O Si O O O Si O Hf Hf O Hf O O O Hf O O Hf O O O O O O Hf Hf Hf O O O O Hf O Hf Hf O O Hf Hf O O Hf O Hf Hf O Hf O Hf O Hf O O O O O Hf O O Hf O O O Hf O O O O O O O O O O O Hf O Hf Dy O O O O Sr Sr Dy O Sr O O Sr O O Dy O Dy", "tags": "110110010111001001101111011001000100010100000111100100100011011010001010111222122112212221121211222211121221122221121111221122121121211221221112111111111111111111", "positions_angstrom": [[2.697, 2.283, 11.82], [3.543, 6.512, 9.803], [6.627, 9.704, 5.33], [9.71, 0.062, 10.642], [9.121, 6.142, 11.373], [6.718, 4.893, 7.524], [4.509, 2.993, 8.237], [5.901, 2.896, 9.097], [7.6, 8.615, 7.621], [9.735, 0.261, 12.186], [6.484, 6.277, 12.105], [4.171, 9.805, 14.258], [5.556, 5.339, 5.186], [1.045, 4.351, 5.847], [4.156, 9.959, 9.849], [8.348, 3.036, 8.187], [1.243, 9.675, 5.461], [7.281, 4.806, 10.102], [1.797, 4.603, 13.354], [0.204, 8.68, 6.237], [4.304, 4.21, 15.924], [2.776, 0.044, 13.973], [7.66, 2.349, 17.688], [9.208, 7.489, 9.106], [4.457, 6.346, 7.306], [5.834, 9.145, 12.093], [5.663, 7.7, 12.768], [7.862, 9.688, 6.406], [9.864, 2.401, 6.15], [0.967, 4.762, 14.671], [4.021, 10.445, 8.346], [7.293, 3.114, 5.738], [2.915, 6.08, 5.213], [0.503, 2.714, 9.707], [3.371, 5.82, 8.369], [4.822, 3.277, 6.657], [7.117, 3.914, 8.767], [0.363, 9.38, 10.288], [1.555, 5.878, 6.103], [7.576, 6.218, 10.888], [3.652, 4.265, 8.786], [3.831, 10.454, 5.226], [1.917, 5.953, 7.684], [3.85, 1.557, 8.436], [6.113, 4.17, 6.185], [8.223, 8.0, 17.953], [6.987, 7.473, 10.014], [10.132, 7.824, 14.53], [4.117, 2.957, 11.435], [1.891, 1.73, 6.079], [5.171, 9.845, 7.365], [-0.042, 4.164, 10.267], [8.015, 0.734, 6.895], [0.844, 2.901, 6.583], [0.125, 5.648, 10.919], [9.223, 9.119, 5.728], [2.683, 10.059, 7.511], [0.941, 3.118, 8.197], [0.152, 8.138, 9.259], [7.932, 8.48, 9.18], [2.395, 0.167, 6.024], [5.942, 7.68, 14.343], [3.151, 0.805, 12.388], [8.362, 2.306, 6.716], [0.849, 6.86, 10.016], [4.749, 7.971, 5.307], [0.517, 7.113, 5.845], [4.431, 6.442, 5.692], [8.335, 9.876, 9.927], [0.293, 8.938, 7.844], [9.959, 1.462, 9.796], [5.069, 9.499, 5.766], [1.809, 7.825, 18.855], [6.302, 2.205, 19.3], [9.918, 9.664, 14.073], [3.555, 9.259, 21.672], [4.672, 7.51, 21.961], [6.037, 0.507, 23.433], [4.874, 7.469, 19.874], [3.554, 5.764, 21.673], [4.67, 0.509, 21.958], [-0.132, 3.976, 19.764], [3.363, 4.952, 13.338], [7.336, 9.253, 23.062], [3.555, 2.261, 21.671], [10.096, 7.399, 19.895], [8.805, 5.756, 21.673], [6.082, 2.253, 21.475], [8.48, 0.503, 23.484], [8.808, 4.094, 15.947], [6.298, 9.984, 14.448], [2.087, 9.257, 23.066], [0.875, 5.892, 19.336], [3.231, 4.011, 23.485], [5.101, 2.397, 17.735], [4.979, 4.049, 19.76], [8.48, 4.002, 23.483], [4.67, 4.012, 21.959], [8.485, 7.505, 23.49], [7.332, 2.252, 23.059], [0.902, 1.994, 19.302], [6.117, 1.198, 13.371], [4.934, 0.588, 19.826], [2.084, 2.26, 23.061], [3.591, 7.355, 18.123], [0.788, 4.01, 23.435], [8.807, 9.253, 21.672], [0.486, 9.27, 19.387], [4.545, 9.101, 17.896], [9.924, 7.505, 21.964], [9.92, 4.004, 21.96], [0.836, 9.248, 21.482], [7.335, 5.754, 23.062], [10.101, 2.119, 17.795], [5.964, 9.36, 19.279], [3.236, 7.512, 23.492], [8.343, 0.427, 17.277], [0.143, 5.287, 17.594], [9.494, 9.088, 17.975], [10.054, 0.531, 19.923], [6.083, 9.251, 21.478], [6.043, 7.505, 23.435], [3.891, 4.034, 17.886], [7.162, 9.086, 17.346], [6.038, 4.008, 23.433], [2.084, 5.76, 23.065], [1.761, 0.216, 18.779], [0.832, 2.253, 21.477], [7.526, 4.305, 19.225], [9.054, 3.89, 17.955], [6.083, 5.755, 21.477], [2.992, 7.157, 16.258], [0.833, 5.754, 21.479], [2.301, 2.804, 18.026], [7.996, 9.424, 13.766], [3.231, 0.511, 23.483], [8.804, 2.252, 21.669], [9.69, 0.366, 15.646], [0.793, 7.504, 23.44], [0.789, 0.509, 23.434], [5.167, 5.924, 17.714], [6.267, 5.84, 19.408], [7.342, 0.395, 19.152], [9.921, 0.504, 21.96], [5.317, 0.714, 11.562], [1.71, 3.031, 12.861], [2.764, 5.481, 18.837], [2.422, 1.11, 15.082], [1.178, 5.537, 12.12], [3.53, 0.626, 17.272], [2.659, 8.629, 11.414], [9.911, 6.05, 15.686], [1.556, 9.626, 13.451], [6.462, 2.935, 15.616], [1.818, 2.176, 10.461], [7.402, 7.629, 19.346], [0.6, 2.501, 15.651], [8.387, 6.642, 17.159], [6.799, 0.609, 15.961], [4.354, 5.237, 11.409], [4.178, 7.133, 12.491], [4.31, 6.182, 15.098]]}, "notes_on_the_results": {"known_limit": "Where our DFT code holds a lanthanide's 4f shell in the core, it uses pslibrary's PAW files with an added f projector. That projector was set by agreement with VASP, so a repeat in VASP isn't wholly independent. "}, "run_times": ["melt and quench of 2 cells with the learned potential PET-MAD, 64 runs (162 atoms): 2,756 to 5,917 s each on 4 vCPUs (AMD EPYC, Intel Xeon).", "r²SCAN relaxation in our DFT code, 128 runs (162 atoms): 117 to 657 s each on 16 vCPUs (AMD EPYC, Intel Xeon).", "HSE06 single point in our DFT code, 3 runs (162 atoms): 577 to 1,061 s each on 16 vCPUs (AMD EPYC, Intel Xeon)."]}